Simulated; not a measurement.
{"formula": "Ru4Rh4Pt", "space_group": "I4/mmm", "property": "relaxed structure and formation energy", "method": {"name": "r²SCAN", "program": "dft", "known_error": "On alloys and other crystals with few anions or none in our tests, it missed measured formation enthalpies by 0.05 eV per atom and volumes by 1.5% on average. Its competing phases and elements may have used any of our builds. Put on one zero, their energies agreed within 0.13 meV per atom in nine of ten, but about one magnetic run in fifty ended in another state."}, "notes": ["A learned potential took the relaxation's first steps, and DFT finished it. No distortion of lower symmetry was looked for, except any that an order of spins or orbitals brings, so the crystal may be unstable against one.", "The values with spin–orbit coupling rest on a further run, with no atom moved. All the others leave it out.", "The hull is built from a list of measured and predicted phases of these elements, in the same method. Most of those were relaxed by a learned potential and then loosely by DFT, which in a few left the potential's cell as it was.", "In our tests the cohesive energies of 22 transition metals missed by 0.4 eV per atom on average, and a compound carries its elements' errors in proportion.", "The states at the Fermi level are averaged over about 0.1 eV.", "The formation energy is relative to hcp Ru, fcc Rh and fcc Pt.", "Our list of phases has no other structure of this formula, so none was compared."], "structure": {"cell": {"a": 8.086, "c": 3.798}, "sites": [["Ru", "8i", 0.342, 0, 0], ["Rh", "8h", 0.3299, 0.3299, 0], ["Pt", "2a", 0, 0, 0]], "relaxed_in": "r²SCAN", "before_relaxation": {"source": "a calculated one from the Alexandria database", "space_group": "I4/mmm", "cell": {"a": 8.166, "c": 3.839}, "sites": [["Ru", "8i", 0.3418, 0, 0], ["Rh", "8h", 0.3302, 0.3302, 0], ["Pt", "2a", 0, 0, 0]]}}, "values": {"formation_energy_eV_per_atom": -0.013, "energy_above_hull_meV_per_atom": 9, "cohesive_energy_eV_per_atom": 5.86, "band_gap_eV": 0.0, "states_at_fermi_level_per_eV_per_atom": 0.93, "unenhanced_sommerfeld_coefficient_mJ_per_K2_per_mol_of_atoms": 2.19, "density_g_per_cm3": 13.52, "volume_Å3_per_atom": 13.8, "magnetic_order": "none", "formation_energy_with_spin_orbit_eV_per_atom": -0.013, "band_gap_with_spin_orbit_eV": 0.0, "states_at_fermi_level_with_spin_orbit_per_eV_per_atom": 0.93, "dimensions_of_bonding": 3, "is_polar": false, "nearest_neighbours_Å": {"Ru–Ru": 2.56, "Rh–Rh": 2.64, "Rh–Pt": 2.72}, "neighbours": {"Ru": "5 Ru (1 at 2.56 and 4 at 2.62 Å), 6 Rh (2 at 2.67 and 4 at 2.73 Å) and 1 Pt at 2.77 Å [cuboctahedron]", "Rh": "4 Rh (2 at 2.64 and 2 at 2.75 Å), 6 Ru (2 at 2.67 and 4 at 2.73 Å) and 2 Pt at 2.72 Å [cuboctahedron]", "Pt": "8 Rh at 2.72 Å and 4 Ru at 2.77 Å [cuboctahedron]"}, "shortest_distances_of_other_pairs_Å": {"Pt–Pt": 3.8}, "lowest_mixture_of_other_formulas": [{"formula": "RuRh2Pt", "space_group": "P4/mmm", "share_of_atoms": 0.444, "formation_energy_eV_per_atom": -0.04, "structure_is_from": "our own calculations"}, {"formula": "Ru2Rh", "space_group": "Cmcm", "share_of_atoms": 0.333, "formation_energy_eV_per_atom": -0.008, "structure_is_from": "Alexandria"}, {"formula": "RuRh", "space_group": "P-3m1", "share_of_atoms": 0.222, "formation_energy_eV_per_atom": -0.008, "structure_is_from": "Alexandria"}], "energy_above_that_mixture_meV_per_atom": 9}, "notes_on_the_results": {"notes": ["No lower state came from starting with parallel or opposed spins."]}, "run_times": {"relaxation_and_ground_state": ["The learned potential PET-MAD, first guess at the structure, which DFT may not use (9 atoms): 18 s on 4 vCPUs (AMD EPYC).", "r²SCAN single point, 11 runs: from 8 s (9 atoms, 320 k-points, light settings) to 42 s (18 atoms, 160 k-points, spin-polarised, light settings) on 4 vCPUs (AMD EPYC), summing to 3.8 min.", "r²SCAN single point (18 atoms, 180 k-points, spin-polarised, light settings): 27 s on 16 vCPUs (AMD EPYC).", "r²SCAN relaxation (9 atoms, 320 k-points, 5 steps): 17 s on 4 vCPUs (AMD EPYC).", "r²SCAN single point with band energies (9 atoms, 375 k-points, bands at 159 k-points): 31 s on 4 vCPUs (AMD EPYC).", "r²SCAN single point with density of states (9 atoms, 192 k-points, 1,536-point k-mesh for the density of states): 26 s on 4 vCPUs (AMD EPYC).", "r²SCAN+SOC single point with density of states (9 atoms, 192 k-points, 1,536-point k-mesh for the density of states): 23 s on 16 vCPUs (AMD EPYC).", "Together these used 35 vCPU-minutes."]}}